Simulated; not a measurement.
{"formula": "ZrW6Mo", "space_group": "P4/mmm", "property": "relaxed structure and formation energy", "method": {"name": "r²SCAN", "program": "our DFT code", "known_error": "On alloys and other crystals with few anions or none in our tests, it missed measured formation enthalpies by 0.05 eV per atom and volumes by 1.5% on average. Its competing phases and elements may have used any of our builds. Put on one zero, their energies agreed within 0.13 meV per atom in nine of ten, but about one magnetic run in fifty ended in another state."}, "notes": ["A learned potential took the relaxation's first steps, and DFT finished it. No distortion of lower symmetry was looked for, except any that an order of spins or orbitals brings, so the crystal may be unstable against one.", "The values with spin–orbit coupling rest on a further run, with no atom moved. All the others leave it out. In our tests on six compounds, our DFT code and VASP differed by 0.01 eV per atom on average in the coupling's effect on the formation energy.", "The hull is built from a list of measured and predicted phases of these elements, in the same method. Most of those were relaxed by a learned potential and then loosely by DFT, which in a few left the potential's cell as it was.", "In our tests the cohesive energies of 22 transition metals missed by 0.4 eV per atom on average, and a compound carries its elements' errors in proportion.", "The states at the Fermi level are averaged over about 0.1 eV.", "A label such as W1 counts that element's sites, in the structure's order.", "The formation energy is relative to ω-Zr (lower in r²SCAN than its usual form), bcc W and bcc Mo.", "Our list of phases has no other structure of this formula, so none was compared."], "structure": {"cell": {"a": 4.523, "c": 6.416}, "sites": [["Zr", "1a", 0, 0, 0], ["W", "1b", 0, 0, 0.5], ["W", "1c", 0.5, 0.5, 0], ["W", "4i", 0, 0.5, 0.2566], ["Mo", "1d", 0.5, 0.5, 0.5]], "relaxed_in": "r²SCAN", "before_relaxation": {"source": "a calculated one from the Open Quantum Materials Database", "space_group": "P4/mmm", "cell": {"a": 4.544, "c": 6.435}, "sites": [["Zr", "1a", 0, 0, 0], ["W", "1b", 0, 0, 0.5], ["W", "1c", 0.5, 0.5, 0], ["W", "4i", 0, 0.5, 0.2563], ["Mo", "1d", 0.5, 0.5, 0.5]]}}, "values": {"formation_energy_eV_per_atom": 0.032, "energy_above_hull_meV_per_atom": 85, "cohesive_energy_eV_per_atom": 7.36, "band_gap_eV": 0.0, "states_at_fermi_level_per_eV_per_atom": 0.41, "unenhanced_sommerfeld_coefficient_mJ_per_K2_per_mol_of_atoms": 0.96, "density_g_per_cm3": 16.33, "volume_Å3_per_atom": 16.4, "magnetic_order": "none", "formation_energy_with_spin_orbit_eV_per_atom": 0.043, "band_gap_with_spin_orbit_eV": 0.0, "states_at_fermi_level_with_spin_orbit_per_eV_per_atom": 0.39, "dimensions_of_bonding": 3, "is_polar": false, "nearest_neighbours_Å": {"W–Mo": 2.75, "W–W": 2.75, "Zr–W": 2.8}, "neighbours": {"Zr": "14 W (8 at 2.80, 4 at 3.20 and 2 at 3.21 Å)", "W1": "8 W at 2.75 Å, 4 Mo at 3.20 Å and 2 Zr at 3.21 Å", "W2": "8 W at 2.80 Å, 4 Zr at 3.20 Å and 2 Mo at 3.21 Å", "W3": "10 W at 2.75 to 3.29 Å, 2 Mo at 2.75 Å and 2 Zr at 2.80 Å", "Mo": "14 W (8 at 2.75, 4 at 3.20 and 2 at 3.21 Å)"}, "lowest_mixture_of_other_formulas": [{"formula": "W7Mo", "space_group": "R-3m", "share_of_atoms": 0.5, "formation_energy_eV_per_atom": -0.003, "structure_is_from": "Alexandria"}, {"formula": "ZrW2", "space_group": "Fd-3m", "share_of_atoms": 0.375, "formation_energy_eV_per_atom": -0.135, "structure_is_from": "the Materials Project"}, {"formula": "WMo", "space_group": "Pm-3m", "share_of_atoms": 0.125, "formation_energy_eV_per_atom": -0.008, "structure_is_from": "OQMD"}], "energy_above_that_mixture_meV_per_atom": 85}, "notes_on_the_results": {"notes": ["No lower state came from starting with parallel spins."]}, "run_times": {"relaxation_and_ground_state": ["The learned potential PET-MAD, first guess at the structure, which DFT may not use (8 atoms): 16 s on 4 vCPUs (AMD EPYC).", "Our DFT code, r²SCAN single point, 5 runs (8 atoms): from 6 s (256 k-points, light settings) to 12 s (640 k-points) on 4 vCPUs (AMD EPYC), summing to 42 s.", "Our DFT code, r²SCAN relaxation (8 atoms, 256 k-points, 5 steps): 12 s on 4 vCPUs (AMD EPYC).", "Our DFT code, r²SCAN relaxation (8 atoms, 640 k-points, 4 steps): 9 s on 16 vCPUs (AMD EPYC).", "Our DFT code, r²SCAN single point with band energies (8 atoms, 360 k-points, bands at 160 k-points): 15 s on 4 vCPUs (AMD EPYC).", "Our DFT code, r²SCAN single point with density of states (8 atoms, 245 k-points, 1,960-point k-mesh for the density of states): 13 s on 4 vCPUs (AMD EPYC).", "Our DFT code, r²SCAN+SOC single point with density of states (8 atoms, 245 k-points, 1,960-point k-mesh for the density of states): 21 s on 16 vCPUs (AMD EPYC).", "Together these used 15 vCPU-minutes."]}}